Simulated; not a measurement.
{"formula": "FeOCl", "space_group": "Pmmn", "property": "the elastic constants, and the bulk, shear and Young's moduli", "method": {"name": "small strains, starting from the crystal as relaxed in r²SCAN+D4", "program": "our DFT code", "run_in": "r²SCAN+D4", "as_run": ["Our DFT code strained the relaxed crystal, in r²SCAN+D4."], "by_quantity": ["bulk modulus: r²SCAN+D4, Hill's mean"], "in_general": "The cell is strained slightly along each independent direction, its atoms are relaxed, and the elastic constants are read from the stresses, in the ground state's own method and magnetic order. The moduli are Hill's means for a dense polycrystal at 0 K. They say how a perfect crystal gives at first, and nothing of when it yields or breaks. Our DFT code, VASP or ABINIT gives the forces and stresses, and our own scripts fit the constants to them. Outside our DFT code they also relax the atoms, and they correct VASP's stress for its cutoff."}, "notes": ["Our DFT code strained the relaxed crystal, in r²SCAN+D4."], "caution": "Some of these results are doubtful; see the notes after them.", "structure": {"origin_choice": 2, "cell": {"a": 3.319, "b": 3.724, "c": 7.919}, "sites": [["Fe", "2a", 0.25, 0.25, 0.1157], ["O", "2b", 0.25, 0.75, 0.048], ["Cl", "2b", 0.25, 0.75, 0.6716]], "relaxed_in": "r²SCAN+D4", "starting_structure": "a measured one from the Crystallography Open Database"}, "values": {"bulk_modulus_in_GPa": 41, "shear_modulus_in_GPa": 26, "Young's_modulus_in_GPa": 64}, "notes_on_the_results": {"notes": ["Elastic constants in GPa (atoms relaxed under strains of about 1%, x along a and y in the plane of a and b, averaged over magnetic domains): C₁₁ = 151, C₁₂ = 55.8, C₁₃ = 13.3, C₂₂ = 149, C₂₃ = 12.0, C₃₃ = 29.7, C₄₄ = 11.4, C₅₅ = 13.3, C₆₆ = 56.1.", "A polycrystal, by Hill's mean: bulk modulus 40.9 GPa, shear modulus 26.1 GPa, Young's modulus 64.5 GPa, Poisson's ratio 0.24. The crystal is so anisotropic that the mean is only a rough guide, since Reuss's and Voigt's bounds put the bulk modulus between 27.0 and 54.7 GPa and the shear modulus between 19.4 and 32.8 GPa.", "A scan of these strained cells with the program dftd4 found no sharp step in D4."]}, "run_times": {"this_calculation": ["Our DFT code, r²SCAN+D4 relaxation in a fixed cell for the elastic constants, 9 runs (12 atoms, 96 k-points, spin-polarised): from 7 s (1 step) to 35 s (5 steps) on 16 vCPUs, summing to 3.8 min.", "dftd4, D4 dispersion coefficients under strain (12 atoms): 2 s on 4 vCPUs (AMD EPYC).", "Together these used 61 vCPU-minutes."]}}